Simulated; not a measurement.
{"formula": "MoCrAl2B2", "space_group": "Amm2", "property": "Bader charges", "method": {"name": "r²SCAN, with Bader's analysis of the density", "program": "our DFT code", "known_error": "In our tests on over 100 crystals, our DFT code's and VASP's mean charges of an element differed by 0.01 e in the median, and by about 0.3 e at most, in perchlorates, where our DFT code's match a calculation with all the electrons."}, "notes": ["Sites are numbered by element in the order of the structure's list, and are given only where an element's atoms differ by 0.05 e or more.", "A Bader charge is not an oxidation state: in a salt it's usually smaller, and in an alloy it also counts how the atoms share the space.", "Our own script averages the atoms' charges, and gives any maximum of the density on a bond between two like atoms of a non-metal or metalloid to those atoms.", "Electrons between the atoms, as in an electride, count as an atom's unless the density has a maximum there.", "The remaining notes are on the crystal's structure and ground state.", "r²SCAN puts the magnetic metals Cr, Fe and Co too low in energy beside many of their compounds, so one that has been made can seem unstable, most of all where that element is among its competing phases."], "structure": {"cell": {"a": 3.031, "b": 3.108, "c": 13.868}, "sites": [["Mo", "2a", 0, 0, 0], ["Cr", "2b", 0.5, 0, 0.174], ["Al", "2a", 0, 0, 0.7793], ["Al", "2b", 0.5, 0, 0.3877], ["B", "2a", 0, 0, 0.6235], ["B", "2b", 0.5, 0, 0.5582]], "relaxed_in": "r²SCAN", "starting_structure": "a calculated one from the Materials Project"}, "values": {"mean_charges_e": {"Mo": -0.27, "Cr": 0.22, "Al": 1.05, "B": -1.03}, "charges_of_unlike_sites_e": {"B1": -1.14, "B2": -0.92}, "mean_basin_volumes_Å3": {"Mo": 16.3, "Cr": 11.8, "Al": 9.5, "B": 9.1}}, "ground_state": {"method": "r²SCAN", "program": "our DFT code", "energy_above_hull_meV_per_atom": 31, "magnetic_order": "none"}, "run_times": {"this_property": ["Our DFT code, r²SCAN single point with Bader charges (6 atoms, 1,404 k-points): 36 s on 4 vCPUs (AMD EPYC)."]}}